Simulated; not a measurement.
{"formula": "MgRuF6", "space_group": "P-31c", "property": "Bader charges", "method": {"name": "r²SCAN, with Bader's analysis of the density", "program": "our DFT code", "known_error": "In our tests on over 100 crystals, our DFT code's and VASP's mean charges of an element differed by 0.01 e in the median, and by about 0.3 e at most, in perchlorates, where our DFT code's match a calculation with all the electrons."}, "notes": ["A Bader charge is not an oxidation state: in a salt it's usually smaller, and in an alloy it also counts how the atoms share the space.", "Our own script averages the atoms' charges, and gives any maximum of the density on a bond between two like atoms of a non-metal or metalloid to those atoms.", "The remaining notes are on the crystal's structure and ground state.", "r²SCAN can choose the wrong magnetic order, or give one to a crystal that really has none."], "caution": "The crystal's structure or ground state is in some doubt; see the notes after the results.", "values": {"mean_charges_e": {"Mg": 1.81, "Ru": 2.26, "F": -0.68}, "mean_basin_volumes_Å3": {"Mg": 4.6, "Ru": 10.3, "F": 13.7}}, "structure": {"cell": {"a": 4.913, "c": 9.283}, "sites": [["Mg", "2c", "1/3", "2/3", 0.25], ["Ru", "2b", 0, 0, 0], ["F", "12i", 0.0231, 0.327, 0.1226]], "relaxed_in": "r²SCAN", "starting_structure": "a calculated one from the Alexandria database"}, "ground_state": {"method": "r²SCAN", "program": "our DFT code", "energy_above_hull_meV_per_atom": 9, "magnetic_order": "antiferromagnetic"}, "notes_on_the_results": {"notes": ["The remaining notes are on the crystal's structure and ground state.", "The crystal lies 9 meV per atom above another structure of this formula, one built by analogy in space group R-3.", "A distortion to a lower symmetry strains the crystal by up to 0.4% and shifts atoms by up to 0.02 Å, which is averaged out in the structure that is given.", "Without a U, the gap in r²SCAN of a compound with moments on an open d shell can be several times too narrow.", "The ground state leaves out spin–orbit coupling, which is strong on Ru, and can change or remove the moments, and with them the order and any gap."]}, "run_times": {"this_property": ["Our DFT code, r²SCAN single point with Bader charges (32 atoms, 96 k-points, spin-polarised): 77 s on 16 vCPUs (AMD EPYC)."]}}